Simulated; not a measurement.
{"formula": "Fr2LiPuI6", "space_group": "Fm-3m", "property": "relaxed structure and formation energy", "method": {"name": "r²SCAN+rVV10", "program": "dft", "known_error": "On compounds of Pa to Cm in our tests, with or without rVV10, it missed over 50 measured formation enthalpies by 0.07 to 0.08 eV per atom and 147 volumes by 2.2% on average."}, "notes": ["DFT took every step of the relaxation. No distortion of lower symmetry was looked for, except any that an order of spins or orbitals brings, so the crystal may be unstable against one.", "The values with spin–orbit coupling rest on a further run, with no atom moved and the spins started along c. All the others leave it out. With Pa to Cm we haven't tested the coupling's effect on the formation energy against measurement, and it can differ much between functionals and between programs.", "The hull is built from a list of measured and predicted phases of these elements, in the same method. Most of those were relaxed by a learned potential and then loosely by DFT, which in a few left the potential's cell as it was.", "The density takes Pu's mass number as 244.", "Our list of phases has no other structure of this formula, so none was compared.", "Nearly all the compounds of Fr from which the hull is built are copies of like elements' compounds, so a missing competing phase is likelier than usual.", "A partly filled 5f shell has several states in r²SCAN, and a calculation can end in one that is up to 0.1 eV per atom above the lowest, with another gap and another ranking of the magnetic orders.", "The moments on plutonium are the spins alone, without the orbital moment, which opposes the spin and is usually as large or larger. The real moments on plutonium, and their order, may be quite different, or they may vanish. With five 5f electrons plutonium's real moment is about 1 μB at most, and with six it is zero, so a larger spin here doesn't mean a larger real moment.", "Francium and plutonium have no stable isotopes, so this crystal is radioactive.", "Its gap is called direct or indirect in the zone of the magnetic cell, which is twice as large as the crystal's primitive cell and folds its bands. r²SCAN puts the filled 5f levels of plutonium too high and the empty ones too low, so the real gap may be much wider than r²SCAN's, as it was by 1.5 to 2 eV in our tests of three dioxides.", "With spin–orbit coupling a gap in r²SCAN+rVV10 is usually too narrow, so it needn't be nearer the real one than the gap without.", "r²SCAN+rVV10 can choose the wrong magnetic order, or give one to a crystal that really has none."], "caution": "Some of these results are doubtful; see the notes after them.", "structure": {"cell": {"a": 12.006}, "sites": [["Fr", "8c", 0.25, 0.25, 0.25], ["Li", "4a", 0, 0, 0], ["Pu", "4b", 0.5, 0.5, 0.5], ["I", "24e", 0.2448, 0, 0]], "relaxed_in": "r²SCAN+rVV10", "before_relaxation": {"source": "a guess, made by putting other elements into another crystal's structure, with its cell estimated from like compounds, by learned potentials and a fit to DFT's volumes", "space_group": "Fm-3m", "cell": {"a": 12.237}, "sites": [["Fr", "8c", 0.25, 0.25, 0.25], ["Li", "4a", 0, 0, 0], ["Pu", "4b", 0.5, 0.5, 0.5], ["I", "24e", 0.2451, 0, 0]]}}, "values": {"formation_energy_eV_per_atom": -1.573, "energy_above_hull_meV_per_atom": 0, "band_gap_eV": 1.04, "gap_is_direct": true, "least_direct_gap_eV": 1.04, "density_g_per_cm3": 5.6, "volume_Å3_per_atom": 43.26, "magnetic_order": "antiferromagnetic", "kind_of_order_is_decided_in_this_method": false, "net_moment_μB_per_formula_unit": 0.0, "formation_energy_with_spin_orbit_eV_per_atom": -1.548, "band_gap_with_spin_orbit_eV": 0.83, "dimensions_of_bonding": 3, "is_polar": false, "nearest_neighbours_Å": {"Li–I": 2.94, "Pu–I": 3.06, "Fr–I": 4.25}, "neighbours": {"Fr": "12 I at 4.25 Å [FrI₁₂ cuboctahedron]", "Li": "6 I at 2.94 Å [LiI₆ octahedron]", "Pu": "6 I at 3.06 Å [PuI₆ octahedron]", "I": "1 Li at 2.94 Å, 1 Pu at 3.06 Å and 4 Fr at 4.25 Å"}, "lowest_mixture_of_other_formulas": [{"formula": "Fr2PuI5", "space_group": "Pnma", "share_of_atoms": 0.8, "formation_energy_eV_per_atom": -1.608, "structure_is_by_analogy": true}, {"formula": "LiI", "space_group": "Fm-3m", "share_of_atoms": 0.2, "formation_energy_eV_per_atom": -1.365, "structure_is_from": "the Materials Project"}], "energy_above_that_mixture_meV_per_atom": -13}, "notes_on_the_results": {"notes": ["Through its 6 I, Li shares corners with 6 Pu. Through its 6 I, Pu shares corners with 6 Li. That count leaves out Fr.", "The formation energy is relative to bcc Fr (a calculated form, as the solid has never been made), bcc Li, distorted δ-Pu (not its usual form, antiferromagnetic in r²SCAN+rVV10, unlike the real metal) and solid I₂.", "The relaxed crystal is itself among the listed phases, one built by analogy with a form of Cs₂LiCeI₆.", "The magnetic order is undecided, since the orders that were compared may have ended in different structures or states.", "The starting structure's symmetry leaves electrons in a partly filled degenerate level, so strains that split it were tried too, and led to this state.", "Spin–orbit coupling, which the search of orders leaves out, splits an f shell's levels by itself, so the real crystal may gain nothing by distorting.", "A distortion to a lower symmetry shifts atoms by up to 0.01 Å, which is averaged out in the structure that is given.", "Its band edges weren't searched for again with spin–orbit coupling, so its gap with that may be too wide."]}, "run_times": {"relaxation_and_ground_state": ["r²SCAN+rVV10 single point, 10 runs (spin-polarised): from 45 s (10 atoms, 3×3×3 k-mesh, light settings) to 1.8 min (20 atoms, 16 k-points, light settings) on 4 vCPUs (Intel Xeon), summing to 11 min.", "r²SCAN+rVV10 single point, 6 runs (spin-polarised): from 33 s (20 atoms, 16 k-points, light settings) to 4.0 min (20 atoms, 32 k-points, light settings) on 16 vCPUs (Intel Xeon), summing to 10 min.", "r²SCAN+rVV10 relaxation, 8 runs (spin-polarised): from 62 s (10 atoms, 6×6×6 k-mesh, 2 steps) to 5.3 min (20 atoms, 108 k-points, 2 steps) on 16 vCPUs, summing to 24 min.", "r²SCAN+rVV10 single point with band energies, 3 runs (20 atoms, spin-polarised): from 36 s (8 k-points, bands at 10 k-points) to 3.6 min (63 k-points, bands at 41 k-points) on 16 vCPUs, summing to 6.1 min.", "r²SCAN+rVV10+SOC single point with band energies (20 atoms, 8 k-points, bands at 10 k-points): 43 min on 16 vCPUs (Intel Xeon).", "Together these used 23 vCPU-hours."]}}